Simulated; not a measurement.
{"formula": "NaCu2HgCl6", "space_group": "C2/c", "property": "Bader charges", "method": {"name": "r²SCAN+U+rVV10 (U = 3 eV on Cu), with Bader's analysis of the density", "program": "our DFT code", "known_error": "In our tests on over 100 crystals, our DFT code's and VASP's mean charges of an element differed by 0.01 e in the median, and by about 0.3 e at most, in perchlorates, where our DFT code's match a calculation with all the electrons."}, "notes": ["Sites are numbered by element in the order of the structure's list, and are given only where an element's atoms differ by 0.05 e or more.", "A Bader charge is not an oxidation state: in a salt it's usually smaller, and in an alloy it also counts how the atoms share the space.", "Our own script averages the atoms' charges, and gives any maximum of the density on a bond between two like atoms of a non-metal or metalloid to those atoms.", "Electrons between the atoms, as in an electride, count as an atom's unless the density has a maximum there.", "The values leave out spin–orbit coupling.", "The remaining notes are on the crystal's structure and ground state.", "r²SCAN+U+rVV10 can choose the wrong magnetic order, or give one to a crystal that really has none."], "caution": "The crystal's structure or ground state is in some doubt; see the notes after the results.", "values": {"mean_charges_e": {"Na": 0.88, "Cu": 0.84, "Hg": 0.94, "Cl": -0.58}, "charges_of_unlike_sites_e": {"Cl1": -0.53, "Cl2": -0.66, "Cl3": -0.56}, "mean_basin_volumes_Å3": {"Na": 8.9, "Cu": 13.9, "Hg": 20.7, "Cl": 29.7}}, "structure": {"cell": {"a": 12.4, "b": 11.756, "c": 6.621, "beta": 102.19}, "sites": [["Na", "4e", 0, 0.0941, 0.25], ["Cu", "8f", 0.1913, 0.4265, 0.2735], ["Hg", "4e", 0, 0.7344, 0.25], ["Cl", "8f", 0.1213, 0.2608, 0.0933], ["Cl", "8f", 0.1232, 0.0833, 0.6355], ["Cl", "8f", 0.1363, 0.4184, 0.5759]], "relaxed_in": "r²SCAN+U+rVV10 (U = 3 eV on Cu)", "starting_structure": "a calculated one from the Alexandria database"}, "ground_state": {"method": "r²SCAN+U+rVV10", "program": "our DFT code", "energy_above_hull_meV_per_atom": 50, "magnetic_order": "ferromagnetic", "kind_of_order_is_decided_in_this_method": false}, "notes_on_the_results": {"notes": ["The remaining notes are on the crystal's structure and ground state.", "Started from a learned potential's guess instead, DFT relaxes the crystal into another form, with space group P-1 and 23.23 Å³ per atom, which is 6 meV per atom lower, and which the energy above the hull doesn't count.", "The magnetic order is undecided, since the lowest states are too close to rank with confidence.", "The crystal comes out as a metal with its U, which suits insulators: a U favours moments, and an order of charges or orbitals that would open a gap can be missed."]}, "run_times": {"this_property": ["Our DFT code, r²SCAN+U+rVV10 single point with Bader charges (20 atoms, 256 k-points, spin-polarised): 3.4 min on 16 vCPUs (Intel Xeon)."]}}